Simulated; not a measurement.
{"formula": "Cu6FeTiSe8", "space_group": "P-42m", "property": "band gap", "method": {"name": "HSE06, without phonons or spin–orbit coupling", "program": "dft", "known_error": "In our tests HSE06 left no gap in two magnets that are measured to have one of about 1 eV or more."}, "notes": ["The calculation keeps the crystal's symmetry, so it could miss a gap that needs orbitals or charges to order, or atoms to pair.", "The remaining notes are on the crystal's structure and ground state.", "Without a U, r²SCAN can turn an insulating sulfide or selenide with moments into a metal, as r²SCAN did GaV₄S₈ in our tests, though most such metals had no gap in HSE06 either.", "r²SCAN can give a metal moments that are too large, or that the real one lacks, and can choose the wrong order."], "values": {"band_gap_eV": 0.0}, "structure": {"cell": {"a": 5.602, "c": 11.108}, "sites": [["Cu", "2e", 0.5, 0, 0], ["Cu", "2f", 0.5, 0, 0.5], ["Cu", "2g", 0, 0, 0.2467], ["Fe", "1a", 0, 0, 0], ["Ti", "1c", 0, 0, 0.5], ["Se", "4n", 0.2451, 0.2451, 0.1207], ["Se", "4n", 0.2487, 0.2487, 0.626]], "relaxed_in": "r²SCAN", "starting_structure": "a calculated one, made by putting other elements into a structure from the Materials Project or the Crystallography Open Database and relaxing it with the learned potential PET-OMat"}, "ground_state": {"method": "r²SCAN", "program": "dft", "energy_above_hull_meV_per_atom": 0, "band_gap_eV": 0.0, "magnetic_order": "ferromagnetic"}, "notes_on_the_results": {"notes": ["It isn't counted as a half-metal in HSE06: the minority spin has a gap of 1.79 eV, but the Fermi level lies at or beyond its lower edge."]}, "run_times": {"this_property": ["HSE06 single point with band energies, 2 runs (16 atoms, 75 k-points, bands at 12 k-points, spin-polarised): 2.5 to 2.9 min each on 32 vCPUs.", "PBEsol+U single point, 4 runs (16 atoms, 8 k-points, spin-polarised): 24 to 35 s each on 4 vCPUs (Intel Xeon), summing to 1.9 min.", "PBEsol+U search for the lowest filling of the orbitals (16 atoms, 8 k-points, spin-polarised, light settings): 32 s on 4 vCPUs (Intel Xeon).", "Together these used 3.0 vCPU-hours."]}}